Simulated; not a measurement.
{"formula": "GdZrSb", "space_group": "I4/mmm", "property": "relaxed structure and formation energy", "method": {"name": "r²SCAN+rVV10", "program": "dft", "known_error": "On compounds with a large volume per atom in our tests, it missed measured formation enthalpies by 0.06 eV per atom and volumes by 1.7% on average. Its competing phases and elements may have used one too. Put on one zero, their energies agreed within 0.13 meV per atom in nine of ten, but about one magnetic run in fifty ended in another state."}, "notes": ["A learned potential took the relaxation's first steps, and DFT finished it. No distortion of lower symmetry was looked for, except any that an order of spins or orbitals brings, so the crystal may be unstable against one.", "The values with spin–orbit coupling rest on a further run, with no atom moved and the spins started along c. All the others leave it out.", "The hull is built from a list of measured and predicted phases of these elements, in the same method. Most of those were relaxed by a learned potential and then loosely by DFT, which in a few left the potential's cell as it was.", "In our tests the cohesive energies of 22 transition metals missed by 0.4 eV per atom on average, and a compound carries its elements' errors in proportion.", "The states at the Fermi level are averaged over about 0.1 eV.", "Our list of phases has no other structure of this formula, so none was compared."], "caution": "Some of these results are doubtful; see the notes after them.", "values": {"formation_energy_eV_per_atom": -0.946, "energy_above_hull_meV_per_atom": 0, "cohesive_energy_eV_per_atom": 5.3, "band_gap_eV": 0.0, "states_at_fermi_level_per_eV_per_atom": 0.61, "unenhanced_sommerfeld_coefficient_mJ_per_K2_per_mol_of_atoms": 1.43, "density_g_per_cm3": 8.02, "volume_Å3_per_atom": 25.56, "magnetic_order": "ferromagnetic", "kind_of_order_is_decided_in_this_method": false, "net_moment_μB_per_formula_unit": 7.83, "formation_energy_with_spin_orbit_eV_per_atom": -0.947, "band_gap_with_spin_orbit_eV": 0.0, "states_at_fermi_level_with_spin_orbit_per_eV_per_atom": 0.62, "dimensions_of_bonding": 3, "is_polar": false, "nearest_neighbours_Å": {"Zr–Zr": 3.02, "Zr–Sb": 3.05, "Gd–Sb": 3.13}, "neighbours": {"Gd": "5 Sb (4 at 3.13 and 1 at 3.24 Å), 4 Zr at 3.69 Å and 4 Gd at 3.86 Å", "Zr": "4 Zr at 3.02 Å, 4 Sb at 3.05 Å and 4 Gd at 3.69 Å [distorted cuboctahedron]", "Sb": "4 Zr at 3.05 Å and 5 Gd (4 at 3.13 and 1 at 3.24 Å)"}, "lowest_mixture_of_other_formulas": [{"formula": "GdZr2Sb", "space_group": "Cmcm", "share_of_atoms": 0.667, "formation_energy_eV_per_atom": -0.734, "structure_is_by_analogy": true}, {"formula": "GdSb", "space_group": "Fm-3m", "share_of_atoms": 0.333, "formation_energy_eV_per_atom": -1.355, "structure_is_from": "the Materials Project"}], "energy_above_that_mixture_meV_per_atom": -4}, "structure": {"cell": {"a": 4.267, "c": 16.85}, "sites": [["Gd", "4e", 0, 0, 0.1787], ["Zr", "4c", 0, 0.5, 0], ["Sb", "4e", 0, 0, 0.3709]], "relaxed_in": "r²SCAN+rVV10", "before_relaxation": {"source": "a calculated one from the Materials Project", "space_group": "I4/mmm", "cell": {"a": 4.315, "c": 16.801}, "sites": [["Gd", "4e", 0, 0, 0.1759], ["Zr", "4c", 0, 0.5, 0], ["Sb", "4e", 0, 0, 0.3692]]}}, "notes_on_the_results": {"notes": ["The formation energy is relative to ferromagnetic hcp Gd, ω-Zr (lower in r²SCAN+rVV10 than its usual form) and rhombohedral Sb.", "The relaxed crystal is itself among the listed phases, one from the Materials Project, and the Materials Project or the COD lists a sample in its space group.", "The magnetic order is undecided, since the lowest states are too close to rank with confidence.", "r²SCAN+rVV10 can choose the wrong magnetic order in a metal."]}, "run_times": {"relaxation_and_ground_state": ["r²SCAN+rVV10 single point, 6 runs (6 atoms, spin-polarised): from 11 s (64 k-points) to 28 s (576 k-points) on 4 vCPUs (AMD EPYC), summing to 2.1 min.", "r²SCAN+rVV10 single point, 8 runs (spin-polarised): from 8 s (12 atoms, 196 k-points, light settings) to 2.0 min (24 atoms, 144 k-points, light settings) on 16 vCPUs (AMD EPYC), summing to 4.4 min.", "r²SCAN+rVV10 relaxation (6 atoms, 243 k-points, spin-polarised, 5 steps): 18 s on 16 vCPUs (AMD EPYC).", "r²SCAN+rVV10 single point with band energies (6 atoms, 576 k-points, bands at 157 k-points, spin-polarised): 17 s on 16 vCPUs (AMD EPYC).", "r²SCAN+rVV10 single point with density of states (6 atoms, 147 k-points, 1,176-point k-mesh for the density of states, spin-polarised): 13 s on 16 vCPUs (AMD EPYC).", "r²SCAN+rVV10+SOC single point with density of states (6 atoms, 147 k-points, 1,176-point k-mesh for the density of states): 69 s on 16 vCPUs (AMD EPYC).", "Together these used 1.8 vCPU-hours."]}}